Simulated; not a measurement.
{"formula": "MoO3", "space_group": "P6_3/m", "property": "point defect", "of": {"defect": "N on O's site", "site": ["O", "6h", 0.5013, 0.422, 0.25]}, "method": {"name": "HSE06 supercell at one k-point, with the atoms held where r²SCAN left them after a search in PBEsol, and corrected for its size", "program": "VASP 6.6.1, with our DFT code for the band gap and the permittivities, and pydefect 0.10.1 for the correction"}, "notes": ["Only the nearest neighbours are listed, so longer bonds may be left out.", "The remaining notes are on the crystal's structure and ground state.", "In a wide-gap oxide of Ti, V, Nb, Ta, Mo or W, the gap in r²SCAN is typically 0 to 15% below the measured edge of absorption, by our tests."], "caution": "Some of these results are doubtful; see the notes after them.", "values": {"host_band_gap_eV": 4.32, "stable_charges": [3, 2, 1, -1], "transition_levels": [{"charges": "+3/+2", "above_valence_band_eV": 0.64, "below_conduction_band_eV": 3.68}, {"charges": "+2/+1", "above_valence_band_eV": 1.5, "below_conduction_band_eV": 2.82}, {"charges": "+1/-1", "above_valence_band_eV": 2.32, "below_conduction_band_eV": 2.0}]}, "structure": {"cell": {"a": 10.745, "c": 3.692}, "sites": [["Mo", "6h", 0.1086, 0.461, 0.25], ["O", "6h", 0.0141, 0.2818, 0.25], ["O", "6h", 0.2153, 0.7155, 0.25], ["O", "6h", 0.5013, 0.422, 0.25]], "relaxed_in": "r²SCAN", "starting_structure": "a calculated one from the Open Quantum Materials Database"}, "ground_state": {"method": "r²SCAN", "program": "our DFT code", "energy_above_hull_meV_per_atom": 45, "magnetic_order": "none"}, "notes_on_the_results": {"notes": ["Charges from +3 to −1 were calculated, in a supercell of 72 atoms whose images lie 10.7 Å apart. There, at one mean-value k-point, away from Γ, VASP relaxed 18 defect structures with PBEsol, and then, with r²SCAN, the best at each charge that the defect held. A relaxation stops, often at its first step in the second functional, once it is predicted to gain under 4 meV more in the first or 8 meV in the second, and that gain is counted. One that runs out of steps may have up to 50 meV left. The size correction (after Kumagai and Oba) uses a static permittivity of 7.7 to 15.1 by axis. Of three sites it is on the one that is lowest at a charge of −1, by 0.49 and 0.67 eV in PBEsol. Its other charges were started only there, and on another site its levels may differ.", "VASP then ran HSE06 on five of the defect's structures and on the perfect cell, with the atoms held. Those are the states that were stable in r²SCAN or might become so, and the hybrid hasn't tested any other charge. The valence-band top is the perfect cell's highest level, moved by r²SCAN's step from its k-point to the true top, and the gap of 4.3 eV is HSE06's by our DFT code.", "As the Fermi level rises through the gap, the defect's charge goes from +3 to +2, then +1, then −1. (+3/+2) lies 0.64 eV above the valence-band top and 3.68 eV below the conduction-band bottom. (+2/+1) lies 1.50 eV above the valence-band top and 2.82 eV below the conduction-band bottom. (+1/−1) lies 2.32 eV above the valence-band top and 2.00 eV below the conduction-band bottom. It takes more than one electron at once (negative U), and there the charge 0 lies 0.12 eV higher.", "Counting from the valence-band top, the study from r²SCAN's energies, in the same gap, has (+3/+2) at 0.63 eV; (+2/+1) at 1.48 eV; (+1/−1) at 2.23 eV.", "At a charge of −1, it has 3 Mo at 1.92 to 2.18 Å, where O had 3 Mo at 1.96 to 2.25 Å. At a charge of +1, it has 1 O at 1.42 Å and 3 Mo at 2.02 to 2.26 Å, where O had 3 Mo at 1.96 to 2.25 Å, and lies 0.3 Å off the site, and one O atom has moved 1.2 Å towards the defect's site. At a charge of +2, with one unpaired electron and 81% of the atoms' spin on one N and one O, it has 1 O at 1.32 Å and 2 Mo at 2.03 to 2.09 Å, where O had 3 Mo at 1.96 to 2.25 Å (of which 1 Mo is now 2.58 Å away), and lies 0.5 Å off the site, and one O atom has moved 1.2 Å towards the defect's site. At a charge of +3, it has 1 O at 1.20 Å and 1 Mo at 2.14 Å, where O had 3 Mo at 1.96 to 2.25 Å (of which 2 Mo are now 2.34 to 3.20 Å away), and lies 1.2 Å off the site, and one O atom has moved 1.3 Å off its site.", "At a charge of +3, HSE06 leaves a force of 1.8 eV/Å, net of any in the perfect cell, on an atom, so that state might gain up to some tenths of an eV by relaxing.", "In the study in r²SCAN, the last hole at a charge of +3 is bound hardly more deeply, if at all, than one that traps itself in the perfect crystal, which gains 0.67 eV with its self-interaction avoided. So it may belong or pass to the host, and that charge may not be stable. In such a compound of Mo, HSE06's gap may be too wide as well as too narrow, and the levels' depths err with it.", "The remaining notes are on the crystal's structure and ground state.", "The crystal lies 45 meV per atom above another structure of this formula, one from the Materials Project in space group P2_1/c.", "Another structure of this formula, a measured one (COD 9014987) in space group Pnma, lies 17 meV per atom below the crystal."], "on_the_method": {"known_error": "Only two deep acceptors' levels were checked, which were 0.06 and 0.13 eV deeper than measured."}}, "run_times": {"this_property": ["Our DFT code, r²SCAN single point (24 atoms, 54 k-points): 16 s on 4 vCPUs (Intel Xeon).", "Our DFT code, HSE06 single point with band energies, 2 runs (24 atoms, 20 k-points): 56 s (bands at 1 k-point) and 1.8 min (bands at 2 k-points) on 16 vCPUs (Intel Xeon).", "Our DFT code, r²SCAN single point with band energies (24 atoms, 72 k-points, bands at 4 k-points): 12 s on 4 vCPUs (Intel Xeon).", "Our DFT code, r²SCAN DFPT Γ-point phonons, permittivity and Born charges with their ground state (24 atoms, 54 k-points, further k-points of its own for the field's response): 58 s on 16 vCPUs (AMD EPYC).", "pydefect, finite-size charge corrections, 23 runs: 2 to 4 s each on 4 vCPUs, summing to 54 s.", "Its runs, timed or not, include those on the perfect crystal, and the semilocal search for the defect's structures."]}}